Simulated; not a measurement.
{"formula": "CdAs2", "space_group": "P4_12_12", "property": "spin–orbit splittings at the band edges", "method": {"name": "r²SCAN with spin–orbit coupling", "program": "dft", "known_error": "In our tests on 11 semiconductors with no atom heavier than tellurium, r²SCAN's split-off energies were typically 5% under the measured ones (in Carrier and Wei, arXiv:cond-mat/0403409), while its gaps are usually too narrow, and its spin splittings have had only one test against measurement (Sakano et al., arXiv:1205.3005)."}, "notes": ["The bands, and so the gap, were made self-consistent with spin–orbit coupling, with no atom moved.", "Coordinates of k are in the reciprocal axes of the conventional cell.", "The remaining notes are on the crystal's structure and ground state.", "The gap in r²SCAN+rVV10 is typically 20 to 30% too narrow, by our tests."], "caution": "The crystal's structure or ground state is in some doubt; see the notes after the results.", "values": {"r²SCAN_gap_without_the_coupling_eV": 1.15, "r²SCAN_gap_with_the_coupling_eV": 1.13, "valence_top_at": "near k = (0.33, 0.33, 0)", "conduction_bottom_at": "M", "valence_spin_splitting_meV": 50, "conduction_spin_splitting_meV": 0}, "measured": ["Measured on CdAs2 (tetragonal, I4122): band gap 1.0 eV.", "Measured on CdAs2 (I4122): band gap 1.0 eV (298 K)."], "structure": {"cell": {"a": 5.607, "c": 20.621}, "sites": [["Cd", "8b", 0.1271, 0.3559, 0.299], ["As", "8b", 0.0069, 0.0255, 0.1269], ["As", "8b", 0.1844, 0.7104, 0.0605]], "relaxed_in": "r²SCAN+rVV10", "starting_structure": "a guess, made by putting other elements into another crystal's structure, and relaxing or resizing it with learned potentials"}, "ground_state": {"method": "r²SCAN+rVV10", "program": "dft", "energy_above_hull_meV_per_atom": 22, "magnetic_order": "none"}, "notes_on_the_results": {"notes": ["Without the coupling, neither edge is a threefold level that lies clear of the other bands, so no split-off energy is given.", "Spins at the valence edge: the band's two branches lie 50 meV apart. The edge is a valley away from the k-points at which time reversal makes them meet, so it has no linear coefficient.", "Spins at the conduction edge: the band's two branches lie within 1 meV of each other. At M the level is fourfold, or nearly, so no one linear coefficient describes it.", "The remaining notes are on the crystal's structure and ground state.", "The crystal lies 22 meV per atom above another structure of this formula, one from the Materials Project in space group I4_122."]}, "run_times": {"this_property": ["r²SCAN single point, 2 runs (24 atoms): 13 s (16 k-points) and 39 s (64 k-points) on 4 vCPUs (AMD EPYC).", "r²SCAN single point with band energies, 2 runs (24 atoms, 16 k-points): 26 s (bands at 14 k-points) and 42 s (bands at 39 k-points) on 16 vCPUs (AMD EPYC).", "r²SCAN+SOC single point with band energies (24 atoms, 16 k-points, with a search for the band edges over many further k-points): 3.2 min on 16 vCPUs (AMD EPYC).", "Together these used 73 vCPU-minutes."]}}